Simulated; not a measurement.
{"formula": "Ba2RhAg2", "space_group": "C2/m", "property": "Bader charges", "method": {"name": "r²SCAN, with Bader's analysis of the density", "program": "our DFT code", "known_error": "In our tests on over 100 crystals, our DFT code's and VASP's mean charges of an element differed by 0.01 e in the median, and by about 0.3 e at most, in perchlorates, where our DFT code's match a calculation with all the electrons."}, "notes": ["Sites are numbered by element in the order of the structure's list, and are given only where an element's atoms differ by 0.05 e or more.", "A Bader charge is not an oxidation state: in a salt it's usually smaller, and in an alloy it also counts how the atoms share the space.", "Our own script averages the atoms' charges, and gives any maximum of the density on a bond between two like atoms of a non-metal or metalloid to those atoms.", "Electrons between the atoms, as in an electride, count as an atom's unless the density has a maximum there."], "values": {"mean_charges_e": {"Ba": 1.13, "Rh": -0.96, "Ag": -0.66}, "charges_of_unlike_sites_e": {"Ba1": 1.18, "Ba2": 1.09, "Ag1": -0.47, "Ag2": -0.84}, "mean_basin_volumes_Å3": {"Ba": 29.9, "Rh": 26.2, "Ag": 30.1}}, "structure": {"cell": {"a": 11.903, "b": 4.392, "c": 12.05, "beta": 111.73}, "sites": [["Ba", "4i", 0.001, 0, 0.1571], ["Ba", "4i", 0.1989, 0, 0.6346], ["Rh", "4i", 0.3161, 0, 0.1922], ["Ag", "4i", 0.2966, 0, 0.9504], ["Ag", "4i", 0.4778, 0, 0.6079]], "relaxed_in": "r²SCAN", "starting_structure": "a calculated one from the Alexandria database"}, "ground_state": {"method": "r²SCAN", "program": "our DFT code", "energy_above_hull_meV_per_atom": 75, "magnetic_order": "none"}, "run_times": {"this_property": ["Our DFT code, r²SCAN single point with Bader charges (10 atoms, 288 k-points): 25 s on 16 vCPUs (Intel Xeon)."]}}